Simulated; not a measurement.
{"formula": "Ba5H4S2", "space_group": "R-3m", "property": "relaxed structure and formation energy", "method": {"name": "r²SCAN+rVV10", "program": "dft"}, "notes": ["The hull is built from a list of measured and predicted phases of these elements, in the same method. Most of those were relaxed by a learned potential and then loosely by DFT, which in a few left the potential's cell as it was.", "The states at the Fermi level are averaged over about 0.1 eV.", "The formation energy leaves out zero-point energy, which matters with so much hydrogen.", "A label such as Ba1 counts that element's sites, in the structure's order.", "The formation energy is relative to bcc Ba, H₂ molecules and orthorhombic S₈.", "Our list of phases has no other structure of this formula, so none was compared.", "r²SCAN+rVV10 can give a metal moments that are too large, or that the real one lacks, and can choose the wrong order."], "caution": "Some of these results are doubtful; see the notes after them.", "structure": {"cell": {"a": 4.517, "c": 52.537}, "sites": [["Ba", "3a", 0, 0, 0], ["Ba", "6c", 0, 0, 0.1375], ["Ba", "6c", 0, 0, 0.2634], ["H", "6c", 0, 0, 0.0878], ["H", "6c", 0, 0, 0.1919], ["S", "6c", 0, 0, 0.3684]], "relaxed_in": "r²SCAN+rVV10", "before_relaxation": {"source": "a calculated one from the Alexandria database", "space_group": "R-3m", "cell": {"a": 4.53, "c": 53.884}, "sites": [["Ba", "3a", 0, 0, 0], ["Ba", "6c", 0, 0, 0.1372], ["Ba", "6c", 0, 0, 0.2643], ["H", "6c", 0, 0, 0.0878], ["H", "6c", 0, 0, 0.1896], ["S", "6c", 0, 0, 0.368]]}}, "values": {"formation_energy_eV_per_atom": -1.195, "energy_above_hull_meV_per_atom": 56, "cohesive_energy_eV_per_atom": 3.62, "band_gap_eV": 0.0, "states_at_fermi_level_per_eV_per_atom": 0.36, "unenhanced_sommerfeld_coefficient_mJ_per_K2_per_mol_of_atoms": 0.86, "density_g_per_cm3": 4.05, "volume_Å3_per_atom": 28.14, "magnetic_order": "ferromagnetic", "kind_of_order_is_decided_in_this_method": false, "net_moment_μB_per_formula_unit": 2.0, "dimensions_of_bonding": 3, "is_polar": false, "nearest_neighbours_Å": {"Ba–H": 2.61, "Ba–S": 3.19}, "neighbours": {"Ba1": "6 S at 3.19 Å [BaS₆ octahedron]", "Ba2": "5 H (1 at 2.61, 3 at 2.62 and 1 at 2.86 Å) [BaH₅ trigonal bipyramid]", "Ba3": "3 H at 2.77 Å and 3 S at 3.19 Å", "H1": "4 Ba (1 at 2.61 and 3 at 2.77 Å)", "H2": "4 Ba (3 at 2.62 and 1 at 2.86 Å)", "S": "6 Ba at 3.19 Å"}, "lowest_mixture_of_other_formulas": [{"formula": "BaH2", "space_group": "Pnma", "share_of_atoms": 0.545, "formation_energy_eV_per_atom": -0.661, "structure_is_from": "the Materials Project"}, {"formula": "BaS", "space_group": "Fm-3m", "share_of_atoms": 0.364, "formation_energy_eV_per_atom": -2.448, "structure_is_from": "the Materials Project"}, {"formula": "Ba", "share_of_atoms": 0.091}], "energy_above_that_mixture_meV_per_atom": 56}, "notes_on_the_results": {"notes": ["DFT reaches this structure both by itself and after a learned potential has taken the relaxation's first steps. No distortion of lower symmetry was looked for, except any that an order of spins or orbitals brings, so the crystal may be unstable against one.", "Through its 6 S, Ba1 shares edges with 12 Ba, and corners with 6 Ba (Ba–S–Ba 180°). Through its 5 H, Ba2 shares edges with 3 Ba, and corners with 9 Ba (Ba–H–Ba 110 to 119°). Through its 3 H and 3 S, Ba3 shares edges with 9 Ba, and corners with 6 Ba (Ba–H/S–Ba 110 to 180°).", "The magnetic order is undecided, since a rougher run with opposed spins, which are slight within the atomic spheres, ended near or below parallel spins and wasn't followed up."], "on_the_method": {"known_error": "On compounds with a large volume per atom in our tests, it missed measured formation enthalpies by 0.06 eV per atom and volumes by 1.7% on average. Its competing phases and elements may have used any of our builds. Put on one zero, their energies agreed within 0.13 meV per atom in nine of ten, but about one magnetic run in fifty ended in another state."}}, "run_times": {"relaxation_and_ground_state": ["The learned potential PET-MAD, first guess at the structure, which DFT may not use (11 atoms): 10 s on 4 vCPUs (AMD EPYC).", "r²SCAN+rVV10 single point, 3 runs (11 atoms): from 7 s (128 k-points, light settings) to 17 s (25 k-points, spin-polarised) on 4 vCPUs (Intel Xeon), summing to 40 s.", "r²SCAN+rVV10 single point, 8 runs: from 4 s (11 atoms, 128 k-points, spin-polarised, light settings) to 22 s (22 atoms, 64 k-points, spin-polarised, light settings) on 16 vCPUs (Intel Xeon), summing to 76 s.", "r²SCAN+rVV10 relaxation, 3 runs (11 atoms): from 9 s (64 k-points, spin-polarised, 5 steps) to 14 s (169 k-points, spin-polarised, 6 steps) on 16 vCPUs (Intel Xeon), summing to 35 s.", "r²SCAN+rVV10 single point with band energies, 2 runs (11 atoms, 361 k-points, spin-polarised): 12 s (bands at 27 k-points) and 17 s (bands at 88 k-points) on 16 vCPUs (Intel Xeon).", "Together these used 41 vCPU-minutes."]}}